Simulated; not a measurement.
{"formula": "V3Si2O8", "space_group": "Pc", "property": "relaxed structure and formation energy", "method": {"name": "r²SCAN+U (U = 1 eV on V)", "program": "dft", "known_error": "On oxides and halides with a U in our tests, it missed measured formation enthalpies by 0.03 eV per atom and volumes by 1% on average. Its competing phases and elements may have used any of our builds. Put on one zero, their energies agreed within 0.13 meV per atom in nine of ten, but about one magnetic run in fifty ended in another state."}, "notes": ["A learned potential took the relaxation's first steps, and DFT finished it. No distortion of lower symmetry was looked for, except any that an order of spins or orbitals brings, so the crystal may be unstable against one.", "The hull is built from a list of measured and predicted phases of these elements, in the same method. Most of those were relaxed by a learned potential and then loosely by DFT, which in a few left the potential's cell as it was.", "The energies of the metals with a U, and of O₂, F₂ and Cl₂, each have a shift that is fitted to measured formation enthalpies.", "A label such as V1 counts that element's sites, in the structure's order.", "The formation energy is relative to V's fitted energy, diamond Si and O₂'s fitted energy.", "Our list of phases has no other structure of this formula, so none was compared.", "In our tests on oxides, the gap in r²SCAN with a U missed measured ones by 0.5 eV on average, and was about as often too wide as too narrow.", "r²SCAN+U can choose the wrong magnetic order, or give one to a crystal that really has none.", "With a U, an order of the d orbitals can distort a crystal far more than it really does."], "caution": "Some of these results are doubtful; see the notes after them.", "values": {"formation_energy_eV_per_atom": -2.731, "energy_above_hull_meV_per_atom": 26, "band_gap_eV": 0.6, "gap_is_direct": true, "least_direct_gap_eV": 0.6, "density_g_per_cm3": 4.25, "volume_Å3_per_atom": 10.12, "magnetic_order": "antiferromagnetic", "kind_of_order_is_decided_in_this_method": true, "net_moment_μB_per_formula_unit": 0.0, "dimensions_of_bonding": 3, "is_polar": true, "nearest_neighbours_Å": {"Si–O": 1.62, "V–O": 1.96}, "neighbours": {"V1 and V3": "6 O at 1.96 to 2.15 Å [VO₆ octahedron, angles 83 to 96°]", "V2": "6 O at 2.05 to 2.11 Å [VO₆ octahedron, angles 79 to 101°]", "Si1 and Si2": "4 O at 1.62 to 1.70 Å [SiO₄ tetrahedron]", "O1, O2, O5, O6, O7 and O8": "1 Si at 1.62 to 1.64 Å and 2 V at 1.96 to 2.11 Å", "O3 and O4": "1 Si at 1.68 to 1.70 Å and 3 V at 2.05 to 2.15 Å"}, "shortest_distances_of_other_pairs_Å": {"V–V": 2.81, "V–Si": 3.23, "Si–Si": 3.33}, "lowest_mixture_of_other_formulas": [{"formula": "V2SiO5", "space_group": "Fddd", "share_of_atoms": 0.615, "formation_energy_eV_per_atom": -2.754, "structure_is_from": "Alexandria"}, {"formula": "V2SiO4", "space_group": "Fd-3m", "share_of_atoms": 0.269, "formation_energy_eV_per_atom": -2.609, "structure_is_from": "the Materials Project"}, {"formula": "SiO2", "space_group": "P3_221", "share_of_atoms": 0.115, "formation_energy_eV_per_atom": -3.12, "structure_is_from": "the Materials Project"}], "energy_above_that_mixture_meV_per_atom": 26}, "structure": {"cell": {"a": 6.258, "b": 8.033, "c": 5.877, "beta": 117.11}, "sites": [["V", "2a", 0, 0.0003, 0], ["V", "2a", 0.2698, 0.2537, 0.3781], ["V", "2a", 0.5235, 0.4975, 0.2573], ["Si", "2a", 0.012, 0.3614, 0.7508], ["Si", "2a", 0.5136, 0.135, 0.0011], ["O", "2a", 0.0246, 0.2456, 0.5284], ["O", "2a", 0.0277, 0.2455, 0.9855], ["O", "2a", 0.2493, 0.4912, 0.867], ["O", "2a", 0.275, 0.0038, 0.8875], ["O", "2a", 0.5043, 0.2501, 0.7708], ["O", "2a", 0.5088, 0.2478, 0.228], ["O", "2a", 0.7586, 0.022, 0.1228], ["O", "2a", 0.7694, 0.4737, 0.6337]], "relaxed_in": "r²SCAN+U (U = 1 eV on V)", "before_relaxation": {"source": "a calculated one from the Alexandria database", "space_group": "Cmce", "cell": {"a": 6.085, "b": 11.205, "c": 8.143}, "sites": [["V", "4a", 0, 0, 0], ["V", "8e", 0.25, 0.1352, 0.25], ["Si", "8f", 0, 0.1227, 0.6107], ["O", "8f", 0, 0.0036, 0.7415], ["O", "8f", 0, 0.246, 0.723], ["O", "16g", 0.2238, 0.1205, 0.4971]]}}, "notes_on_the_results": {"notes": ["The crystal's relaxation began in space group Cmce with 26 atoms in the primitive cell, and didn't keep that symmetry.", "Through its 6 O, each V shares edges with 4 V, and corners with 6 Si. Through its 4 O, each Si shares corners with 9 V.", "Occupations of the d shells' natural orbitals, out of 1 for each spin, with U = 1 eV on V: V2, majority 0.99, 0.96, 0.67, 0.19, 0.17 and minority 0.16, 0.15, 0.07, 0.05 × 2; V1, majority 0.98 × 2, 0.26, 0.20, 0.19 and minority 0.22, 0.18, 0.10, 0.08, 0.07; V3, majority 0.98 × 2, 0.39, 0.23, 0.19 and minority 0.19, 0.17, 0.08 × 2, 0.07.", "The electrons with a U may settle in several states, and this is the lowest that a search found in this cell. The orbitals with a U have less symmetry than the starting structure, and the atoms were free to follow.", "The band gap is direct, at the zone-boundary point k = (0.5, 0.5, −0.5). The valence bands are as high at the zone-boundary point k = (0.5, 0, −0.5), to within 0.01 eV. The conduction bands are as low at the zone-boundary point k = (0, 0.5, 0.5), to within 0.01 eV. Here k is in the reciprocal axes of the conventional cell."]}, "run_times": {"relaxation_and_ground_state": ["The learned potential PET-OMat, first guess at the structure, which DFT may not use (26 atoms): 12 s on 4 vCPUs (Intel Xeon).", "r²SCAN+U single point, 5 runs (26 atoms): from 19 s (72 k-points, light settings) to 44 s (45 k-points, spin-polarised) on 4 vCPUs (AMD EPYC), summing to 2.9 min.", "r²SCAN+U single point, 28 runs (spin-polarised): from 10 s (26 atoms, 24 k-points, light settings) to 40 s (26 atoms, 160 k-points) on 16 vCPUs (AMD EPYC), summing to 12 min.", "r²SCAN+U search for the lowest filling of the orbitals, 4 runs (26 atoms, spin-polarised, light settings): from 34 s (12 k-points) to 4.2 min (16 k-points) on 4 vCPUs, summing to 12 min.", "r²SCAN+U relaxation, 11 runs (26 atoms, spin-polarised): from 17 s (72 k-points, 2 steps) to 3.6 min (80 k-points, 17 steps) on 16 vCPUs (AMD EPYC), summing to 16 min.", "r²SCAN+U single point with band energies, 2 runs (26 atoms, 168 k-points, spin-polarised): 63 s (bands at 53 k-points) and 1.9 min (bands at 277 k-points) on 16 vCPUs (AMD EPYC).", "Together these used 9.0 vCPU-hours."]}}